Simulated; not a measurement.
{"formula": "C20H20MnN6O10", "space_group": "P-1", "property": "magnetic ordering temperature, exchange couplings and magnons", "method": {"name": "r²SCAN+rVV10 fit to collinear orders' energies, with a classical Monte Carlo", "program": "The DFT code and UppASD 6.0.2", "known_error": "On insulators in our tests, it came within a quarter of the measured ordering temperature for 8 of 17, and was mostly too high."}, "notes": ["These values belong to the calculated collinear order, which may well not be the real one, and another order would have others.", "The couplings are from the energies of collinear orders, with the relaxed crystal held. 12 runs were made, in cells of up to 114 atoms. The k-meshes have 18 to 27 points.", "The model leaves out anisotropy, which can hold a collinear order against a small gain.", "The Curie–Weiss temperature is much rougher than an ordering temperature, and can have the wrong sign where couplings compete.", "A coupling's neighbours are the number of such pairs that an atom of its first site has, on average.", "With the same couplings, quantum spins S would have mean-field and Curie–Weiss temperatures (S + 1)/S times as large as these classical ones.", "For Cr, Mn, Fe and Ni, r²SCAN's couplings are about 1.2 to 2.2 times too strong (judging by Alaei et al., arXiv:2504.15764). Classical spins order too low, which partly hides that in the temperature.", "The remaining notes are on the crystal's structure and ground state.", "Without a U, the gap in r²SCAN+rVV10 of a compound with moments on an open d shell can be several times too narrow.", "r²SCAN+rVV10 can choose the wrong magnetic order, or give one to a crystal that really has none."], "caution": "Some of these results are doubtful; see the notes after them.", "structure": {"cell": {"a": 5.624, "b": 7.702, "c": 12.512, "alpha": 81.35, "beta": 91.63, "gamma": 88.82}, "sites": [["Mn", "1a", 0, 0, 0], ["C", "2i", 0.0593, 0.613, 0.1294], ["C", "2i", 0.1767, 1.004, 0.235], ["C", "2i", 0.2149, 0.8918, 0.4312], ["C", "2i", 0.2892, 0.5076, 0.8832], ["C", "2i", 0.2987, 0.3403, 0.9381], ["C", "2i", 0.3112, 0.8982, 0.3292], ["C", "2i", 0.3323, 0.8051, 0.523], ["C", "2i", 0.3535, 0.2803, 0.5908], ["C", "2i", 0.4506, 0.2772, 0.49], ["C", "2i", 0.4745, 0.1914, 0.6817], ["O", "2i", 0.0021, 0.9078, 0.7442], ["O", "2i", 0.1332, 0.443, 0.4055], ["O", "2i", 0.2492, 0.9974, 0.1403], ["O", "2i", 0.2993, 0.9094, 0.9102], ["O", "2i", 0.3936, 0.3427, 0.3046], ["N", "2i", 0.0616, 0.5345, 0.8413], ["N", "2i", 0.0794, 0.266, 0.9299], ["N", "2i", 0.3168, 0.3608, 0.3934], ["H", "2i", -0.004, 0.648, 0.7972], ["H", "2i", 0.0449, 0.9576, 0.4354], ["H", "2i", 0.2431, 0.6276, 0.1524], ["H", "2i", 0.1863, 0.3497, 0.5968], ["H", "2i", 0.212, 0.9012, 0.8414], ["H", "2i", 0.2603, 0.8024, 0.6026], ["H", "2i", 0.4195, 0.6079, 0.871], ["H", "2i", 0.4467, 0.2692, 0.9822], ["H", "2i", 0.4527, 0.9623, 0.8915], ["H", "2i", 0.4012, 0.1919, 0.7608]], "relaxed_in": "r²SCAN+rVV10", "starting_structure": "a measured one from the Crystallography Open Database"}, "values": {"curie_temperature_K": null, "mean_field_temperature_K": null, "curie_weiss_temperature_K": 0.29, "model_keeps_the_order": false, "magnon_bandwidth_meV": null, "mean_spins_with_what_they_induce_μB": {"Mn": 5.0}, "chief_couplings": [{"pair": "Mn–Mn", "distance_Å": 5.62, "neighbours": 2, "J_meV": 0.1}, {"pair": "Mn–Mn", "distance_Å": 7.7, "neighbours": 2, "J_meV": -0.06}]}, "ground_state": {"method": "r²SCAN+rVV10", "program": "dft", "energy_above_hull_meV_per_atom": 298, "magnetic_order": "ferromagnetic", "kind_of_order_is_decided_in_this_method": false}, "notes_on_the_results": {"notes": ["They are fitted to E = −Σ J e·e over pairs of unit vectors, so a positive J favours parallel spins. There are 3 couplings, out to 12.5 Å, which take in those of longer bonds. Of the couplings, 1 is too small to tell from none, and taken as none. The fit misses the energies by 0.01 meV per spin, where those energies span 0.33 meV per spin. One of the orders lies 0.13 meV per spin below the calculated order.", "All of one atom's couplings add up to: Mn +0.08 meV.", "Cooled in UppASD, the model ends in a spiral or canted state, 0.13 meV per spin below this order. That gain is 76.9% of the cooled state's energy. In that state the Mn–Mn pairs at 7.70 Å that are parallel in this order have a mean cosine of −1.00.", "In a classical Monte Carlo (UppASD) the cooled state orders at 0.54 K, against 1.3 K in mean field. Since that state isn't the collinear order that was calculated, neither of its temperatures is given as a value. In one direction its order has next to no stiffness, since its layers or chains are hardly coupled or since couplings cancel, and a lone layer or chain of such spins never quite orders. So the Monte Carlo's figure is only an estimate: the temperature at which the order spreads across the finite sample that was simulated, or across one of its layers. Whether and where the real crystal orders would depend on its anisotropy and on quantum fluctuations, which are left out.", "The remaining notes are on the crystal's structure and ground state.", "Its volume ends 7% smaller than in the measured structure from which it began. The calculation leaves out thermal and zero-point expansion.", "The magnetic order is undecided, since the lowest states are too close to rank with confidence."]}, "run_times": {"this_property": ["r²SCAN+rVV10 single point, 12 runs (114 atoms, spin-polarised): from 24 s to 84 s (both of those: 24 k-points) on 16 vCPUs, summing to 9.3 min.", "UppASD, classical Heisenberg Monte Carlo temperature scan with the model's ground state (1 spin and 2 couplings per cell, supercells of some thousands of spins): 44 s on 16 vCPUs (AMD EPYC).", "Together these used 2.7 vCPU-hours."]}}